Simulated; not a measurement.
{"formula": "C21H17ClFN3O2", "space_group": "P1", "property": "electric field gradients and quadrupole couplings", "method": {"name": "r²SCAN+rVV10", "program": "dft", "known_error": "In our tests on 74 crystals, 83 quadrupole couplings of various elements lay typically 10% from the measured ones, and within 25% four times in five, though small ones can be far off."}, "notes": ["The gradients are for atoms at rest. Vzz is the tensor's principal value of largest size. A coupling is the size of eQVzz/h, for the isotope's tabulated quadrupole moment Q (Stone, IAEA, INDC(NDS)-0833, 2021). A site's number counts its element's sites in the structure's order.", "Our tests had no ²H, and no ¹⁴N in a molecule. Where water or a CH₃, NH₃ or NH₄ group turns, a measured coupling is an average, and can be far smaller.", "The remaining notes are on the crystal's structure and ground state.", "In a crystal of molecules, the gap in r²SCAN+rVV10 was typically 35 to 45% narrower than by G₀W₀ in our tests."], "caution": "Some of these results are doubtful; see the notes after them.", "values": {"sites": {"C1": {"Vzz_1e21_V_per_m2": 2.5, "asymmetry": 0.19}, "C2": {"Vzz_1e21_V_per_m2": 1.81, "asymmetry": 0.45}, "C3": {"Vzz_1e21_V_per_m2": 2.72, "asymmetry": 0.1}, "C4": {"Vzz_1e21_V_per_m2": -1.24, "asymmetry": 0.85}, "C5": {"Vzz_1e21_V_per_m2": -3.61, "asymmetry": 0.57}, "C6": {"Vzz_1e21_V_per_m2": 2.62, "asymmetry": 0.25}, "C7": {"Vzz_1e21_V_per_m2": 2.87, "asymmetry": 0.53}, "C8": {"Vzz_1e21_V_per_m2": 2.68, "asymmetry": 0.26}, "C9": {"Vzz_1e21_V_per_m2": 3.01, "asymmetry": 0.1}, "C10": {"Vzz_1e21_V_per_m2": 3.28, "asymmetry": 0.61}, "C11": {"Vzz_1e21_V_per_m2": 2.74, "asymmetry": 0.28}, "C12": {"Vzz_1e21_V_per_m2": 2.87, "asymmetry": 0.09}, "C13": {"Vzz_1e21_V_per_m2": 2.04, "asymmetry": 0.77}, "C14": {"Vzz_1e21_V_per_m2": 2.85, "asymmetry": 0.65}, "C15": {"Vzz_1e21_V_per_m2": 2.7, "asymmetry": 0.15}, "C16": {"Vzz_1e21_V_per_m2": -0.77, "asymmetry": 0.42}, "C17": {"Vzz_1e21_V_per_m2": -4.46, "asymmetry": 0.79}, "C18": {"Vzz_1e21_V_per_m2": -2.38, "asymmetry": 0.25}, "C19": {"Vzz_1e21_V_per_m2": -2.66, "asymmetry": 0.63}, "C20": {"Vzz_1e21_V_per_m2": -0.82, "asymmetry": 0.6}, "C21": {"Vzz_1e21_V_per_m2": 5.4, "asymmetry": 0.15}, "H1": {"Vzz_1e21_V_per_m2": 2.77, "asymmetry": 0.02, "isotope": "2H", "quadrupole_coupling_size_MHz": 0.192, "highest_NQR_line_MHz": 0.145}, "H2": {"Vzz_1e21_V_per_m2": 2.78, "asymmetry": 0.06, "isotope": "2H", "quadrupole_coupling_size_MHz": 0.192, "highest_NQR_line_MHz": 0.147}, "H3": {"Vzz_1e21_V_per_m2": 2.8, "asymmetry": 0.06, "isotope": "2H", "quadrupole_coupling_size_MHz": 0.193, "highest_NQR_line_MHz": 0.148}, "H4": {"Vzz_1e21_V_per_m2": 2.85, "asymmetry": 0.06, "isotope": "2H", "quadrupole_coupling_size_MHz": 0.197, "highest_NQR_line_MHz": 0.151}, "H5": {"Vzz_1e21_V_per_m2": 2.68, "asymmetry": 0.08, "isotope": "2H", "quadrupole_coupling_size_MHz": 0.185, "highest_NQR_line_MHz": 0.142}, "H6": {"Vzz_1e21_V_per_m2": 2.72, "asymmetry": 0.07, "isotope": "2H", "quadrupole_coupling_size_MHz": 0.188, "highest_NQR_line_MHz": 0.145}, "H7": {"Vzz_1e21_V_per_m2": 2.63, "asymmetry": 0.06, "isotope": "2H", "quadrupole_coupling_size_MHz": 0.182, "highest_NQR_line_MHz": 0.139}, "H8": {"Vzz_1e21_V_per_m2": 2.81, "asymmetry": 0.06, "isotope": "2H", "quadrupole_coupling_size_MHz": 0.194, "highest_NQR_line_MHz": 0.148}, "H9": {"Vzz_1e21_V_per_m2": 2.88, "asymmetry": 0.06, "isotope": "2H", "quadrupole_coupling_size_MHz": 0.199, "highest_NQR_line_MHz": 0.152}, "H10": {"Vzz_1e21_V_per_m2": 2.84, "asymmetry": 0.06, "isotope": "2H", "quadrupole_coupling_size_MHz": 0.197, "highest_NQR_line_MHz": 0.15}, "H11": {"Vzz_1e21_V_per_m2": 2.64, "asymmetry": 0.05, "isotope": "2H", "quadrupole_coupling_size_MHz": 0.183, "highest_NQR_line_MHz": 0.139}, "H12": {"Vzz_1e21_V_per_m2": 2.73, "asymmetry": 0.02, "isotope": "2H", "quadrupole_coupling_size_MHz": 0.188, "highest_NQR_line_MHz": 0.142}, "H13": {"Vzz_1e21_V_per_m2": 2.74, "asymmetry": 0.02, "isotope": "2H", "quadrupole_coupling_size_MHz": 0.19, "highest_NQR_line_MHz": 0.143}, "H14": {"Vzz_1e21_V_per_m2": 2.72, "asymmetry": 0.01, "isotope": "2H", "quadrupole_coupling_size_MHz": 0.188, "highest_NQR_line_MHz": 0.141}, "H15": {"Vzz_1e21_V_per_m2": 2.88, "asymmetry": 0.07, "isotope": "2H", "quadrupole_coupling_size_MHz": 0.199, "highest_NQR_line_MHz": 0.153}, "H16": {"Vzz_1e21_V_per_m2": 2.99, "asymmetry": 0.05, "isotope": "2H", "quadrupole_coupling_size_MHz": 0.207, "highest_NQR_line_MHz": 0.158}, "H17": {"Vzz_1e21_V_per_m2": 2.68, "asymmetry": 0.03, "isotope": "2H", "quadrupole_coupling_size_MHz": 0.185, "highest_NQR_line_MHz": 0.14}, "O1": {"Vzz_1e21_V_per_m2": -18.4, "asymmetry": 0.34, "isotope": "17O", "quadrupole_coupling_size_MHz": 11.4, "highest_NQR_line_MHz": 3.35}, "O2": {"Vzz_1e21_V_per_m2": -14.5, "asymmetry": 0.36, "isotope": "17O", "quadrupole_coupling_size_MHz": 9.0, "highest_NQR_line_MHz": 2.64}, "N1": {"Vzz_1e21_V_per_m2": -9.0, "asymmetry": 0.73, "isotope": "14N", "quadrupole_coupling_size_MHz": 4.45, "highest_NQR_line_MHz": 4.15}, "N2": {"Vzz_1e21_V_per_m2": -8.66, "asymmetry": 0.05, "isotope": "14N", "quadrupole_coupling_size_MHz": 4.28, "highest_NQR_line_MHz": 3.26}, "N3": {"Vzz_1e21_V_per_m2": -6.87, "asymmetry": 0.44, "isotope": "14N", "quadrupole_coupling_size_MHz": 3.4, "highest_NQR_line_MHz": 2.92}, "Cl": {"Vzz_1e21_V_per_m2": 34.9, "asymmetry": 0.14, "Vzz_axis": "towards a neighbouring C", "isotope": "35Cl", "quadrupole_coupling_size_MHz": 68.9, "highest_NQR_line_MHz": 34.6}, "F": {"Vzz_1e21_V_per_m2": 27.3, "asymmetry": 0.2}}}, "structure": {"cell": {"a": 5.844, "b": 8.238, "c": 10.158, "alpha": 109.28, "beta": 104.48, "gamma": 91.93}, "sites": [["C", "1a", 0, 0, 0], ["C", "1a", 0.0063, 0.1147, 0.6018], ["C", "1a", 0.0698, 0.0178, 0.1457], ["C", "1a", 0.1904, 0.2293, 0.6017], ["C", "1a", 0.295, 0.6353, 0.2732], ["C", "1a", 0.3126, 0.7641, 0.406], ["C", "1a", 0.37, 0.3409, 0.7361], ["C", "1a", 0.4635, 0.6351, 0.1978], ["C", "1a", 0.5033, 0.8952, 0.4638], ["C", "1a", 0.51, 0.538, 0.6186], ["C", "1a", 0.6249, 0.1066, 0.0291], ["C", "1a", 0.6529, 0.7672, 0.2572], ["C", "1a", 0.6759, 0.8991, 0.3906], ["C", "1a", 0.7016, 0.5682, 0.868], ["C", "1a", 0.6982, 0.1263, 0.175], ["C", "1a", 0.7445, 0.5232, 0.5758], ["C", "1a", 0.7783, 0.0432, 0.9456], ["C", "1a", 0.8793, 0.0353, 0.4577], ["C", "1a", 0.9184, 0.0806, 0.2313], ["C", "1a", 0.9477, 0.5663, 0.8394], ["C", "1a", 0.9488, 0.6142, 0.7084], ["H", "1a", 0.0841, 0.6519, 0.9342], ["H", "1a", 0.1105, 0.9495, 0.9283], ["H", "1a", 0.182, 0.7609, 0.4647], ["H", "1a", 0.2396, 0.9823, 0.1931], ["H", "1a", 0.3603, 0.4703, 0.5257], ["H", "1a", 0.4474, 0.5317, 0.0953], ["H", "1a", 0.4835, 0.6746, 0.6599], ["H", "1a", 0.4584, 0.1444, 0.9806], ["H", "1a", 0.5178, 0.9959, 0.5669], ["H", "1a", 0.5869, 0.1796, 0.2457], ["H", "1a", 0.6593, 0.7014, 0.907], ["H", "1a", 0.6988, 0.5097, 0.9492], ["H", "1a", 0.7443, 0.5801, 0.4928], ["H", "1a", 0.7667, 0.3856, 0.5335], ["H", "1a", 0.7872, 0.7648, 0.2002], ["H", "1a", 0.9765, 0.0888, 0.6937], ["H", "1a", 0.9935, 0.434, 0.8187], ["O", "1a", 0.0987, 0.7223, 0.7108], ["O", "1a", 0.3752, 0.3134, 0.8493], ["N", "1a", 0.1811, 0.2214, 0.4668], ["N", "1a", 0.52, 0.4696, 0.7349], ["N", "1a", 0.9925, 0.1039, 0.3813], ["Cl", "1a", 0.0613, 0.4679, 0.2013], ["F", "1a", 0.7073, 0.0208, 0.8031]], "relaxed_in": "r²SCAN+rVV10", "starting_structure": "a measured one from the Crystallography Open Database"}, "ground_state": {"method": "r²SCAN+rVV10", "program": "dft", "energy_above_hull_meV_per_atom": 278, "magnetic_order": "none"}, "notes_on_the_results": {"notes": ["By Löwdin's projections, Cl's p orbital along the axis of Vzz holds 1.27 electrons, and the two across it 1.94 each on average. These counts move charge from anions to cations, so they compare only between sites with like neighbours, and to about 0.03 electron. In our tests such counts followed large changes of a gradient, but not always those of about 10%.", "Where the asymmetry is near 1, Vzz's sign and axis say little."]}, "run_times": {"this_property": ["r²SCAN+rVV10 single point with electric field gradients (45 atoms, 112 k-points): 30 s on 16 vCPUs (AMD EPYC).", "r²SCAN+rVV10 single point (45 atoms, 112 k-points): 55 s on 16 vCPUs (AMD EPYC).", "Together these used 23 vCPU-minutes."]}}